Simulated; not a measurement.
{"formula": "C15H13N3", "space_group": "P-1", "property": "spin–orbit splittings at the band edges", "method": {"name": "r²SCAN with spin–orbit coupling", "program": "dft", "known_error": "In our tests on 11 semiconductors with no atom heavier than tellurium, r²SCAN's split-off energies were typically 5% under the measured ones (in Carrier and Wei, arXiv:cond-mat/0403409), while its gaps are usually too narrow, and its spin splittings have had only one test against measurement (Sakano et al., arXiv:1205.3005)."}, "notes": ["The bands, and so the gap, were made self-consistent with spin–orbit coupling, with no atom moved.", "The crystal has an inversion, which with time reversal keeps every level twofold, so no band's spins are split.", "Coordinates of k are in the reciprocal axes of the conventional cell.", "The remaining notes are on the crystal's structure and ground state.", "In a crystal of molecules, the gap in r²SCAN+rVV10 was typically 35 to 45% narrower than by G₀W₀ in our tests."], "values": {"r²SCAN_gap_without_the_coupling_eV": 3.15, "r²SCAN_gap_with_the_coupling_eV": 3.15, "valence_top_at": "near k = (0.42, 0.58, 0.5)", "conduction_bottom_at": "near k = (−0.42, 0.08, 0.17)", "valence_spin_splitting_meV": 0, "valence_spin_splitting_coefficient_α_eV_Å": 0, "conduction_spin_splitting_meV": 0, "conduction_spin_splitting_coefficient_α_eV_Å": 0}, "structure": {"cell": {"a": 7.467, "b": 8.199, "c": 11.261, "alpha": 76.02, "beta": 77.9, "gamma": 60.39}, "sites": [["C", "2i", 0.0048, 0.2967, 0.2539], ["C", "2i", 0.0365, 0.6286, 0.6373], ["C", "2i", 0.0783, 0.5912, 0.8543], ["C", "2i", 0.1522, 0.8153, 0.2421], ["C", "2i", 0.1689, 0.4353, 0.6352], ["C", "2i", 0.1649, 0.0711, 0.4072], ["C", "2i", 0.1911, 0.9707, 0.2047], ["C", "2i", 0.2046, 0.6984, 0.1561], ["C", "2i", 0.2109, 0.3992, 0.8505], ["C", "2i", 0.2559, 0.3234, 0.7424], ["C", "2i", 0.291, 0.7411, 0.0386], ["C", "2i", 0.3011, 0.887, 0.4702], ["C", "2i", 0.3208, 0.9008, 0.0113], ["C", "2i", 0.3535, 0.8635, 0.5822], ["C", "2i", 0.4929, 0.6787, 0.6514], ["H", "2i", 0.039, 0.6499, 0.9379], ["H", "2i", 0.0798, 0.7899, 0.3341], ["H", "2i", 0.1743, 0.5774, 0.1804], ["H", "2i", 0.1983, 0.3743, 0.5536], ["H", "2i", 0.2768, 0.3056, 0.9333], ["H", "2i", 0.2903, 0.9889, 0.6255], ["H", "2i", 0.3336, 0.6533, 0.9691], ["H", "2i", 0.3595, 0.1728, 0.7433], ["H", "2i", 0.3637, 0.7659, 0.4232], ["H", "2i", 0.3895, 0.9387, 0.921], ["H", "2i", 0.4134, 0.6452, 0.7398], ["H", "2i", 0.373, 0.3164, 0.328], ["H", "2i", 0.451, 0.4382, 0.3995], ["N", "2i", 0.0667, 0.2294, 0.4548], ["N", "2i", 0.1311, 0.1029, 0.2848], ["N", "2i", 0.2731, 0.0144, 0.0926]], "relaxed_in": "r²SCAN+rVV10", "starting_structure": "a measured one from the Crystallography Open Database"}, "ground_state": {"method": "r²SCAN+rVV10", "program": "dft", "energy_above_hull_meV_per_atom": 193, "magnetic_order": "none"}, "notes_on_the_results": {"notes": ["Without the coupling, neither edge is a threefold level that lies clear of the other bands, so no split-off energy is given.", "The remaining notes are on the crystal's structure and ground state.", "Its volume ends 6% smaller than in the measured structure from which it began. The calculation leaves out thermal and zero-point expansion."]}, "run_times": {"this_property": ["r²SCAN single point, 2 runs (62 atoms): 10 s (18 k-points) and 21 s (75 k-points) on 16 vCPUs (Intel Xeon).", "r²SCAN single point with band energies, 2 runs (62 atoms, 18 k-points): 25 s (bands at 96 k-points) and 32 s (bands at 59 k-points) on 16 vCPUs (Intel Xeon).", "r²SCAN+SOC single point with band energies (62 atoms, 18 k-points, with a search for the band edges over many further k-points): 29 s on 16 vCPUs (Intel Xeon).", "Together these used 31 vCPU-minutes."]}}